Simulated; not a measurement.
{"formula": "PdPt6Ge", "space_group": "Fmmm", "property": "electric field gradients and quadrupole couplings", "method": {"name": "r²SCAN", "program": "dft", "known_error": "In our tests on 74 crystals, 83 quadrupole couplings of various elements lay typically 10% from the measured ones, and within 25% four times in five, though small ones can be far off."}, "notes": ["Spin–orbit coupling is left out, which can move the gradients at and beside Pt. In our tests it moved some heavy elements' by next to nothing, and Bi's in Bi₂Se₃ by over half."], "caution": "Some of these results are doubtful; see the notes after them.", "structure": {"cell": {"a": 5.488, "b": 7.474, "c": 11.875}, "sites": [["Pd", "4a", 0, 0, 0], ["Pt", "8i", 0, 0, 0.2462], ["Pt", "16j", 0.25, 0.25, 0.1219], ["Ge", "4b", 0, 0, 0.5]], "relaxed_in": "r²SCAN", "starting_structure": "a calculated one from the Alexandria database"}, "values": {"sites": null}, "ground_state": {"method": "r²SCAN", "program": "dft", "energy_above_hull_meV_per_atom": 73, "magnetic_order": "none"}, "notes_on_the_results": {"notes": ["The gradients are for atoms at rest. Vzz is the tensor's principal value of largest size, in 10²¹ V/m², and η its asymmetry. A site's number counts its element's sites in the structure's order. None is given as a value, since a gradient at Pt didn't settle.", "The gradient at Pt1 didn't settle, since its Vzz of about −0.67 changes by 0.24 on a coarser mesh of k-points.", "At Pt2, Vzz = ±7.43 and η = 1.00.", "By Löwdin's projections, Pt2's d orbitals hold 8.99 electrons, and dxy + dx²−y² − (dxz + dyz)/2 − dz² is +0.02, with z along the axis of Vzz. These counts move charge from anions to cations, so they compare only between sites with like neighbours, and to about 0.03 electron. A positive imbalance makes Vzz more positive, but uneven p orbitals, which aren't counted, often outweigh it.", "Vzz at other sites: Pd +7.33, Ge +3.65.", "At another element's site that isn't called unsure, a coarser mesh of k-points may change the gradient by up to a quarter, or by 0.04 × 10²¹ V/m² where it is small."]}, "run_times": {"this_property": ["r²SCAN single point with electric field gradients, 2 runs (8 atoms, 800 eV cutoff): 30 s (1,536 k-points) and 54 s (3,888 k-points) on 16 vCPUs (AMD EPYC).", "r²SCAN single point (8 atoms, 720 k-points): 42 s on 4 vCPUs (AMD EPYC).", "Together these used 25 vCPU-minutes."]}}